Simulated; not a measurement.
{"formula": "CaC2", "space_group": "I4/mmm", "property": "relaxed structure and ground state", "method": {"name": "r²SCAN0", "program": "dft", "in_general": "The crystal is relaxed with density functional theory in a plane-wave PAW code, using r²SCAN0, a hybrid of r²SCAN with a quarter of exact exchange, with spin. DFT starts from a learned potential's guess (PET-MAD or PET-OMat) where that lies near the starting structure, and from the starting structure too where the guess goes far. A few collinear magnetic orders are tried wherever a moment survives, and the relaxation keeps the starting symmetry unless such an order lowers it. All this is at 0 K, for perfectly ordered crystals, without zero-point energy, spin–orbit coupling, a Hubbard U or long-range dispersion forces. Here r²SCAN relaxes each crystal first and searches its magnetic orders. r²SCAN0 then relaxes it again on a coarser k-mesh, and its energy is corrected to the usual mesh by the change that r²SCAN shows between the two. In HSE06, where we tested it, that leaves an error of about 2 meV per atom in an insulator, and up to 20 in a metal. Where both functionals give a crystal no moments and a gap of over 0.15 eV, and r²SCAN shows that the coarser mesh displaces its structure, that is corrected in the same way.", "caveats": ["Here k is in the reciprocal axes of the conventional cell. r²SCAN0 is meant for wide gaps. In our tests, those that it put under 5 eV were 0.8 eV too wide on average."]}, "values": {"volume_Å3_per_atom": 15.93, "density_g_per_cm3": 2.23, "formation_energy_eV_per_atom": -0.143, "band_gap_eV": 3.6, "least_direct_gap_eV": 4.76, "magnetic_order": "none"}, "structure": {"cell": {"a": 3.869, "c": 6.388}, "sites": [["Ca", "2a", 0, 0, 0], ["C", "4e", 0, 0, 0.4027]], "relaxed_in": "r²SCAN0", "starting_structure": "a calculated one from the Materials Project", "before_relaxation": {"space_group": "I4/mmm", "cell": {"a": 3.869, "c": 6.404}, "sites": [["Ca", "2a", 0, 0, 0], ["C", "4e", 0, 0, 0.4021]]}}, "notes_on_the_results": {"notes": ["Relaxed CaC₂: space group I4/mmm, 3 atoms in the primitive cell, 15.93 Å³ per atom, 2.23 g/cm³", "Neighbours: Ca has 10 C (2 at 2.57 and 8 at 2.81 Å). C has 1 C at 1.24 Å and 5 Ca (1 at 2.57 and 4 at 2.81 Å). The shortest Ca–Ca distance is 3.87 Å.", "Formation energy: −0.143 eV per atom, from fcc Ca (space group Fm-3m) and graphite (space group P6_3/mmc).", "Magnetism: no moments.", "r²SCAN had relaxed the crystal to 15.93 Å³ per atom.", "Band gap (r²SCAN0): 3.60 eV, indirect, from the zone-boundary point k = (0, 0, 1) to the zone-boundary point k = (0.5, 0.5, 0). The least direct gap is 4.76 eV, at the zone-boundary point k = (0.5, 0.5, 0). On this structure r²SCAN's gap is 1.70 eV, and its least direct gap is 2.75 eV. Here k is in the reciprocal axes of the conventional cell. r²SCAN0 is meant for wide gaps. In our tests, those that it put under 5 eV were 0.8 eV too wide on average."]}, "run_times": {"this_calculation": ["r²SCAN single point, 4 runs (3 atoms): from 3 s to 6 s (both of those: 800 k-points) on 4 vCPUs, summing to 18 s.", "r²SCAN relaxation (3 atoms, 200 k-points, 6 steps): 5 s on 4 vCPUs (AMD EPYC).", "r²SCAN0 relaxation (3 atoms, 5×5×5 k-mesh, 5 steps): 7 s on 16 vCPUs (Intel Xeon).", "r²SCAN single point with band energies, 2 runs (3 atoms, 200 k-points): 3 s (bands at 105 k-points) and 3 s (bands at 14 k-points) on 4 vCPUs (Intel Xeon).", "r²SCAN0 single point with band energies (3 atoms, 6×6×6 k-mesh, bands at 2 k-points): 5 s on 16 vCPUs (AMD EPYC).", "Together these used 5.1 vCPU-minutes."]}}